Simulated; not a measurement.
{"conductor": "Al (fcc)", "boundary": "Σ3 (111)[1-10] symmetric tilt boundary (the coherent twin)", "disorientation_deg": 60.0, "guest": "Si", "series": ["The resistance that guests add to the Σ3 (111)[1-10] symmetric tilt boundary of Al (fcc)", "The resistance that Si adds to conductors' grain boundaries"], "method": "Landauer transmission at zero bias between two semi-infinite perfect crystals, from plane-wave PAW DFT in our DFT code, in r²SCAN, PBEsol and LAK (the meta-GGA of Lebeda, Aschebrock and Kümmel), all on one structure. The junction's potential comes from a slab of 46 atoms, with about 15 Å or more of each crystal, k-points that span 38 Å or more, a Gaussian smearing of 0.1 eV and no search for lower electronic states. Each crystal's potential comes from a bulk run of its own. The plane waves fade out smoothly around 300 eV in r²SCAN, 300 eV in PBEsol and 570 eV in LAK. The conductance per area, G, is averaged over the electrons' energies at 300 K, with the atoms at rest, and is summed over 4,730 inequivalent k-points in r²SCAN, which the program refined. With G₁ and G₂ the perfect crystals' ballistic conductances, the specific resistance is 1/G − (1/G₁ + 1/G₂)/2, a formula that takes the arriving electrons' directions to be randomised. 1 fΩ m² is 10⁻¹⁵ Ω m². Those sizes and methods are of the cell with 7.24 guests per nm². The clean boundary has the same cutoffs, in its own repeat.", "structure_found_by": "The clean boundary is flat, ordered and at 0 K. 4,520 trials on interatomic potentials, ranked by the learned potential PET-MAD, proposed its forms. r²SCAN relaxed the best in a periodic bicrystal, whose boundaries are about 14 Å apart, and this is the lowest that ended soundly, or the simplest that ties with it. It was then set between two perfect crystals at r²SCAN's lattice, which were held at the offset of that bicrystal's grains, and r²SCAN relaxed the 21 Å between them again, in a slab with about 7 Å or more of each. At 1.21 guests per nm², a learned potential proposed the guest's sites, r²SCAN relaxed 3 of them, and the lowest sound one was taken. Each denser cell starts from that site in a smaller repeat, with no new search, so it needn't be the lowest form at its coverage, and whether it would form wasn't calculated. Every cell was relaxed as a bicrystal with guests at one of its two boundaries, whose grains could part and slide, and then between perfect crystals as the clean one was. The guests are an ordered array, and not a random one. The dilute guest had no moment over 0.1 μB, so no cell has spin.", "tests": "On 15 ordered grain boundaries in 11 conductors, 25 Å of each crystal in the slab changed the resistance by at most 0.5%. Relaxing a region about 10 Å thicker around each of those boundaries changed its resistance by at most 2%. As a second code, SIESTA with TBtrans repeated 200 of our smaller ordered boundaries in PBEsol, on the same structures and by the same formula. Of those, 95 had a guest, and 183 were drawn at random. It gave no result on 2 more. Our DFT code's whole resistance differed from SIESTA's by a median 1.3%, and by at most 20%. In seven null tests, in which the guest was the host's own atom in a shaken supercell, the resistance came within 1.5% of the clean boundary's, and our margin for a real change is twice that. Without the refined run, what the guests add in the main method moved by a median 0.2% of the clean boundary's resistance, and by at most 3%, in 51 cells of 19 cases. A null test at copper's coherent twin was then 3.6% off, so without that run the margin is 7% at a boundary that reflects under a tenth.", "lab_check": "We found no usable measurement of what a known amount of an impurity adds to a boundary's resistance. On elemental metals' clean boundaries this method missed its lab check, as in earlier studies, since real polycrystals resisted up to several times as much.", "the_dilute_site": {"about": "In r²SCAN, PBEsol and RPBE, on r²SCAN's structures, scaled to each method's lattice, at a fixed length and at 0 K. A negative energy favours the boundary over the guest's lowest site in the bulk. In 20 tests, twice the area moved such an energy by about 0.04 eV on average (3 to 6% of the mean size), and by 0.2 eV at most. The lab check above isn't of these energies.", "sort": "in place of Al", "distance_from_the_boundary's_plane_A": 0.01, "segregation_energy_eV": {"r²SCAN": -0.04, "PBEsol": -0.02, "RPBE": -0.02}}, "by_coverage": [{"guests_per_nm2": 1.21, "guests'_spacing_along_their_rows_and_between_those_A": [9.8, 8.4], "doubts": ["Some of these results are doubtful; see the notes after them."], "results": {"r²SCAN": {"specific_resistance_fOhm_m2": 0.171, "conductance_per_fOhm_m2": 1.129, "perfect_crystal's_ballistic_conductance_per_fOhm_m2": 1.4, "percent_of_channels_reflected": 19.3, "program's_estimate_of_the_k_sum's_error_in_the_conductance_percent": 0.7}, "PBEsol": {"specific_resistance_fOhm_m2": 0.158, "conductance_per_fOhm_m2": 1.194, "perfect_crystal's_ballistic_conductance_per_fOhm_m2": 1.47, "percent_of_channels_reflected": 18.9, "program's_estimate_of_the_k_sum's_error_in_the_conductance_percent": 0.6}, "LAK": {"specific_resistance_fOhm_m2": 0.172, "conductance_per_fOhm_m2": 1.11, "perfect_crystal's_ballistic_conductance_per_fOhm_m2": 1.37, "percent_of_channels_reflected": 19.1, "program's_estimate_of_the_k_sum's_error_in_the_conductance_percent": 0.6}}, "clean_boundary's_specific_resistance_fOhm_m2": {"r²SCAN": 0.136, "PBEsol": 0.132, "LAK": 0.134}, "added_resistance_fOhm_m2": {"r²SCAN": 0.035, "PBEsol": 0.026, "LAK": 0.038}, "added_as_percent_of_the_clean": {"r²SCAN": 26, "PBEsol": 20, "LAK": 28}, "agreement": "All 3 methods with a value have it raise the resistance, by 20% to 28%.", "in_r²SCAN": {"guest's_neighbours_within_1.25_times_its_shortest_bonds_A": {"Al": [2.81, 2.81, 2.81, 2.81, 2.81, 2.81, 2.83, 2.83, 2.83, 2.83, 2.83, 2.83]}, "widening_over_the_clean_boundary_A": -0.03, "grains'_slide_from_the_start_A": 0.0, "largest_change_in_a_distance_under_3.5_A_from_the_start_A": 0.01, "guest's_Bader_charge_e": "left out, as the program doubted its basins"}, "notes_on_the_results": {"doubts": ["In r²SCAN and PBEsol and LAK this cell or the clean one lacks the second, refined self-consistent run, so their difference is less sure."]}}, {"guests_per_nm2": 2.89, "guests'_spacing_along_their_rows_and_between_those_A": [4.9, 7.1], "doubts": ["Some of these results are doubtful; see the notes after them."], "results": {"r²SCAN": {"specific_resistance_fOhm_m2": 0.222, "conductance_per_fOhm_m2": 1.067, "perfect_crystal's_ballistic_conductance_per_fOhm_m2": 1.4, "percent_of_channels_reflected": 23.7, "program's_estimate_of_the_k_sum's_error_in_the_conductance_percent": 0.6}, "PBEsol": {"specific_resistance_fOhm_m2": 0.195, "conductance_per_fOhm_m2": 1.144, "perfect_crystal's_ballistic_conductance_per_fOhm_m2": 1.47, "percent_of_channels_reflected": 22.3, "program's_estimate_of_the_k_sum's_error_in_the_conductance_percent": 0.7}, "LAK": {"specific_resistance_fOhm_m2": 0.228, "conductance_per_fOhm_m2": 1.046, "perfect_crystal's_ballistic_conductance_per_fOhm_m2": 1.37, "percent_of_channels_reflected": 23.9, "program's_estimate_of_the_k_sum's_error_in_the_conductance_percent": 0.6}}, "clean_boundary's_specific_resistance_fOhm_m2": {"r²SCAN": 0.136, "PBEsol": 0.132, "LAK": 0.134}, "added_resistance_fOhm_m2": {"r²SCAN": 0.086, "PBEsol": 0.063, "LAK": 0.094}, "added_as_percent_of_the_clean": {"r²SCAN": 64, "PBEsol": 48, "LAK": 70}, "agreement": "All 3 methods with a value have it raise the resistance, by 48% to 70%.", "in_r²SCAN": {"guest's_neighbours_within_1.25_times_its_shortest_bonds_A": {"Al": [2.8, 2.81, 2.81, 2.81, 2.81, 2.81, 2.81, 2.81, 2.81, 2.81, 2.83, 2.83]}, "widening_over_the_clean_boundary_A": -0.05, "grains'_slide_from_the_start_A": 0.0, "largest_change_in_a_distance_under_3.5_A_from_the_start_A": 0.07, "guest's_Bader_charge_e": "left out, as the program doubted its basins"}, "notes_on_the_results": {"doubts": ["In r²SCAN and PBEsol and LAK this cell or the clean one lacks the second, refined self-consistent run, so their difference is less sure."]}}, {"guests_per_nm2": 7.24, "guests'_spacing_along_their_rows_and_between_those_A": [2.8, 4.9], "doubts": ["Some of these results are doubtful; see the notes after them."], "results": {"r²SCAN": {"specific_resistance_fOhm_m2": 0.248, "conductance_per_fOhm_m2": 1.038, "perfect_crystal's_ballistic_conductance_per_fOhm_m2": 1.4, "percent_of_channels_reflected": 25.7, "program's_estimate_of_the_k_sum's_error_in_the_conductance_percent": 0.4}, "PBEsol": {"specific_resistance_fOhm_m2": 0.205, "conductance_per_fOhm_m2": 1.132, "perfect_crystal's_ballistic_conductance_per_fOhm_m2": 1.47, "percent_of_channels_reflected": 23.2, "program's_estimate_of_the_k_sum's_error_in_the_conductance_percent": 0.5}, "LAK": {"specific_resistance_fOhm_m2": 0.265, "conductance_per_fOhm_m2": 1.006, "perfect_crystal's_ballistic_conductance_per_fOhm_m2": 1.37, "percent_of_channels_reflected": 26.6, "program's_estimate_of_the_k_sum's_error_in_the_conductance_percent": 0.5}}, "clean_boundary's_specific_resistance_fOhm_m2": {"r²SCAN": 0.136, "PBEsol": 0.132, "LAK": 0.134}, "added_resistance_fOhm_m2": {"r²SCAN": 0.112, "PBEsol": 0.073, "LAK": 0.13}, "added_as_percent_of_the_clean": {"r²SCAN": 82, "PBEsol": 56, "LAK": 97}, "agreement": "All 3 methods with a value have it raise the resistance, by 56% to 97%.", "in_r²SCAN": {"guest's_neighbours_within_1.25_times_its_shortest_bonds_A": {"Al": [2.77, 2.77, 2.77, 2.77, 2.8, 2.8, 2.82, 2.82, 2.83, 2.83], "Si": [2.82, 2.82]}, "widening_over_the_clean_boundary_A": -0.16, "grains'_slide_from_the_start_A": 0.0, "largest_change_in_a_distance_under_3.5_A_from_the_start_A": 0.06, "guest's_Bader_charge_e": "left out, as the program doubted its basins"}, "notes_on_the_results": {"doubts": ["In r²SCAN and PBEsol and LAK this cell or the clean one lacks the second, refined self-consistent run, so their difference is less sure."]}}], "the_boundary": {"about": "In r²SCAN, for the clean boundary in the periodic bicrystal. A bond joins atoms within 3.41 Å. An atom is disturbed if its neighbours lie, as a root mean square, over a tenth of the shortest bond from their places in either grain. So small an energy is sensitive to the k-points. ", "lattice_constants_A": [3.995, 3.995, 3.995], "energy_J_m2": 0.067, "excess_volume_A3_per_A2": 0.03, "repeat's_area_A2": 6.9, "the_boundary's_plane_is": "a mirror", "disturbed_atoms_per_nm2": 14.5, "net_bonds_missing_per_nm2": 0.0, "shortest_distances_A": {"bicrystal": {"Al–Al": 2.82}, "bulk": {"Al–Al": 2.82}}}, "structure_at_7.24_guests_per_nm2": {"guest's_place_among_the_atoms_between_counted_from_0": 9, "repeat_in_the_plane_A": [[2.8246, 0.0, 0.0], [0.0, 4.8924, 0.0]], "lower_crystal": {"fills_the_heights_below_A": 3.467, "vectors_A": [[1.4123, -2.4462, 0.0], [2.8246, 0.0, 0.0], [1.4123, -0.8154, 2.3063]], "atoms_A": [["Al", 0.712, 1.23, 6.926]]}, "atoms_between_A": [["Al", 2.124, 2.047, 4.628], ["Al", 0.712, 4.492, 4.633], ["Al", 0.712, 1.232, 6.941], ["Al", 2.124, 3.678, 6.942], ["Al", 2.124, 0.421, 9.241], ["Al", 0.712, 2.862, 9.254], ["Al", 0.712, 4.508, 11.533], ["Al", 2.124, 2.043, 11.555], ["Al", 2.124, 3.702, 13.801], ["Si", 0.712, 1.254, 13.801], ["Al", 2.124, 2.044, 16.047], ["Al", 0.712, 4.508, 16.069], ["Al", 0.712, 2.863, 18.347], ["Al", 2.124, 0.422, 18.359], ["Al", 2.124, 3.679, 20.658], ["Al", 0.712, 1.232, 20.66], ["Al", 2.124, 2.048, 22.973], ["Al", 0.712, 4.493, 22.968]], "upper_crystal": {"fills_the_heights_above_A": 24.134, "vectors_A": [[-1.4123, 2.4462, 0.0], [-2.8246, 0.0, 0.0], [-1.4123, 0.8154, 2.3063]], "atoms_A": [["Al", 0.711, 1.23, 20.674]]}}, "notes_on_the_results": {"doubts": ["In r²SCAN the guest hardly binds to this boundary, if at all, so it wouldn't gather there. Its site lies 0.0 Å from the plane."]}, "run_times": ["r²SCAN relaxation between two leads, in our DFT code, 2 runs (15 to 30 atoms): 4 to 22 s each on 16 vCPUs (AMD EPYC, AMD EPYC 9755).", "r²SCAN relaxation of a bicrystal and its third vector, in our DFT code, 2 runs (144 atoms): 22 to 56 s each on 32 vCPUs (AMD EPYC, Intel Xeon).", "r²SCAN relaxation between two leads, in our DFT code, 2 runs (75 to 180 atoms): 48 to 113 s each on 32 vCPUs (AMD EPYC, Intel Xeon).", "r²SCAN transmission in our DFT code, 2 runs (115 to 276 atoms): 1,000 to 2,342 s each on 32 vCPUs (AMD EPYC, Intel Xeon).", "PBEsol transmission in our DFT code, 2 runs (115 to 276 atoms): 725 to 2,890 s each on 32 vCPUs (AMD EPYC 9755, Intel Xeon).", "LAK transmission in our DFT code, 2 runs (115 to 276 atoms): 1,499 to 25,321 s each on 32 vCPUs (AMD EPYC).", "r²SCAN transmission in our DFT code, 2 runs (23 to 46 atoms): 40 to 742 s each on 16 vCPUs (AMD EPYC 9755, Intel Xeon 6975P-C).", "PBEsol transmission in our DFT code, 2 runs (23 to 46 atoms): 42 to 740 s each on 16 vCPUs (AMD EPYC 9755).", "LAK transmission in our DFT code, 2 runs (23 to 46 atoms): 64 to 1,306 s each on 16 vCPUs (Intel Xeon 6975P-C).", "r²SCAN relaxation of a bicrystal and its third vector, in our DFT code, 4 runs (24 to 60 atoms): 10 to 25 s each on 16 vCPUs (AMD EPYC, Intel Xeon, Intel Xeon 6975P-C)."]}